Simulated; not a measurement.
{"formula": "HfZrGe", "space_group": "P-62m", "property": "electric field gradients and quadrupole couplings", "method": {"name": "r²SCAN", "program": "dft", "known_error": "In our tests on 74 crystals, 83 quadrupole couplings of various elements lay typically 10% from the measured ones, and within 25% four times in five, though small ones can be far off."}, "notes": ["The gradients are for atoms at rest. Vzz is the tensor's principal value of largest size. A coupling is the size of eQVzz/h, for the isotope's tabulated quadrupole moment Q (Stone, IAEA, INDC(NDS)-0833, 2021). A site's number counts its element's sites in the structure's order.", "Spin–orbit coupling is left out, which can move the gradients at and beside Hf. In our tests it moved some heavy elements' by next to nothing, and Bi's in Bi₂Se₃ by over half."], "caution": "Some of these results are doubtful; see the notes after them.", "structure": {"cell": {"a": 7.373, "c": 3.792}, "sites": [["Hf", "3f", 0.2551, 0, 0], ["Zr", "3g", 0.5948, 0, 0.5], ["Ge", "1b", 0, 0, 0.5], ["Ge", "2c", "1/3", "2/3", 0]], "relaxed_in": "r²SCAN", "starting_structure": "a calculated one from the Alexandria database"}, "values": {"sites": {"Hf": {"Vzz_1e21_V_per_m2": -5.79, "asymmetry": 0.8, "isotope": "177Hf", "quadrupole_coupling_size_MHz": 471, "highest_NQR_line_MHz": 94.1}, "Zr": {"Vzz_1e21_V_per_m2": 3.25, "asymmetry": 0.95, "isotope": "91Zr", "quadrupole_coupling_size_MHz": 13.8, "highest_NQR_line_MHz": 3.69}, "Ge1": {"Vzz_1e21_V_per_m2": -5.38, "asymmetry": 0.0, "Vzz_axis": "along c", "isotope": "73Ge", "quadrupole_coupling_size_MHz": 25.5, "highest_NQR_line_MHz": 4.25}, "Ge2": {"Vzz_1e21_V_per_m2": 5.14, "asymmetry": 0.0, "Vzz_axis": "along c", "isotope": "73Ge", "quadrupole_coupling_size_MHz": 24.4, "highest_NQR_line_MHz": 4.06}}}, "ground_state": {"method": "r²SCAN", "program": "dft", "energy_above_hull_meV_per_atom": 0, "magnetic_order": "none"}, "notes_on_the_results": {"notes": ["By Löwdin's projections, Ge1's p orbital along the axis of Vzz holds 1.07 electrons, and the two across it 1.09 each on average; Ge2's p orbital along the axis of Vzz holds 1.01 electrons, and the two across it 1.11 each on average. These counts move charge from anions to cations, so they compare only between sites with like neighbours, and to about 0.03 electron. In our tests an imbalance of under 0.2 electron followed the gradient poorly.", "At Hf and Zr, a coarser mesh of k-points may change the gradient by up to a quarter, or by 0.04 × 10²¹ V/m² where it is small.", "Where the asymmetry is near 1, Vzz's sign and axis say little."]}, "run_times": {"this_property": ["r²SCAN single point with electric field gradients (9 atoms, 2,662 k-points): 24 s on 16 vCPUs (AMD EPYC).", "r²SCAN single point with electric field gradients (9 atoms, 1,377 k-points): 53 s on 4 vCPUs (AMD EPYC).", "r²SCAN single point (9 atoms, 637 k-points): 39 s on 4 vCPUs (AMD EPYC).", "Together these used 13 vCPU-minutes."]}}